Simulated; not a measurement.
{"formula": "TaNbCAs", "space_group": "P-3m1", "property": "relaxed structure and formation energy", "method": {"name": "r²SCAN", "program": "dft", "known_error": "On compounds other than oxides and halides in our tests, it missed measured formation enthalpies by 0.06 eV per atom and volumes by 1.6% on average. Its competing phases and elements may have used any of our builds. Put on one zero, their energies agreed within 0.13 meV per atom in nine of ten, but about one magnetic run in fifty ended in another state."}, "notes": ["A learned potential took the relaxation's first steps, and DFT finished it. No distortion of lower symmetry was looked for, except any that an order of spins or orbitals brings, so the crystal may be unstable against one.", "The values with spin–orbit coupling rest on a further run, with no atom moved. All the others leave it out.", "The hull is built from a list of measured and predicted phases of these elements, in the same method. Most of those were relaxed by a learned potential and then loosely by DFT, which in a few left the potential's cell as it was.", "In our tests the cohesive energies of 22 transition metals missed by 0.4 eV per atom on average, and a compound carries its elements' errors in proportion.", "The states at the Fermi level are averaged over about 0.1 eV.", "A label such as C1 counts that element's sites, in the structure's order.", "The formation energy is relative to bcc Ta, bcc Nb, graphite and black As (not its usual form).", "Our list of phases has no other structure of this formula, so none was compared."], "values": {"formation_energy_eV_per_atom": -0.712, "energy_above_hull_meV_per_atom": 28, "cohesive_energy_eV_per_atom": 6.93, "band_gap_eV": 0.0, "states_at_fermi_level_per_eV_per_atom": 0.31, "unenhanced_sommerfeld_coefficient_mJ_per_K2_per_mol_of_atoms": 0.74, "density_g_per_cm3": 10.48, "volume_Å3_per_atom": 14.29, "magnetic_order": "none", "formation_energy_with_spin_orbit_eV_per_atom": -0.709, "band_gap_with_spin_orbit_eV": 0.0, "states_at_fermi_level_with_spin_orbit_per_eV_per_atom": 0.31, "dimensions_of_bonding": 3, "is_polar": false, "nearest_neighbours_Å": {"Ta–C": 2.22, "Nb–C": 2.23, "Ta–As": 2.66}, "neighbours": {"Ta": "3 C at 2.22 Å, 3 As at 2.66 Å and 9 Ta (3 at 2.94 and 6 at 3.34 Å) [TaC₃As₃ octahedron, angles 78 to 97°]", "Nb": "3 C at 2.23 Å, 3 As at 2.68 Å and 9 Nb (3 at 2.95 and 6 at 3.34 Å) [NbC₃As₃ octahedron, angles 77 to 97°]", "C1": "6 Ta at 2.22 Å", "C2": "6 Nb at 2.23 Å", "As": "3 Ta at 2.66 Å and 3 Nb at 2.68 Å"}, "shortest_distances_of_other_pairs_Å": {"Ta–Nb": 3.69}, "lowest_mixture_of_other_formulas": [{"formula": "NbAs", "space_group": "I4_1md", "share_of_atoms": 0.5, "formation_energy_eV_per_atom": -0.792, "structure_is_from": "the Materials Project"}, {"formula": "TaC", "space_group": "Fm-3m", "share_of_atoms": 0.5, "formation_energy_eV_per_atom": -0.688, "structure_is_from": "the Materials Project"}], "energy_above_that_mixture_meV_per_atom": 28}, "structure": {"cell": {"a": 3.339, "c": 11.839}, "sites": [["Ta", "2d", "1/3", "2/3", 0.0938], ["Nb", "2d", "1/3", "2/3", 0.4058], ["C", "1a", 0, 0, 0], ["C", "1b", 0, 0, 0.5], ["As", "2d", "1/3", "2/3", 0.7514]], "relaxed_in": "r²SCAN", "before_relaxation": {"source": "a calculated one from the Open Quantum Materials Database", "space_group": "P-3m1", "cell": {"a": 3.339, "c": 11.996}, "sites": [["Ta", "2d", "1/3", "2/3", 0.0938], ["Nb", "2d", "1/3", "2/3", 0.4054], ["C", "1a", 0, 0, 0], ["C", "1b", 0, 0, 0.5], ["As", "2d", "1/3", "2/3", 0.7512]]}}, "notes_on_the_results": {"notes": ["Through its 3 C and 3 As, Ta shares a face with 1 Nb, edges with 9 Ta, and corners with 3 Ta (Ta–C–Ta 180°) and 6 Nb. Through its 3 C and 3 As, Nb shares a face with 1 Ta, edges with 9 Nb, and corners with 6 Ta and 3 Nb (Nb–C–Nb 180°).", "No lower state came from starting with parallel spins."]}, "run_times": {"relaxation_and_ground_state": ["The learned potential PET-MAD, first guess at the structure, which DFT may not use (8 atoms): 14 s on 4 vCPUs (Intel Xeon).", "r²SCAN single point, 5 runs (8 atoms): from 5 s to 10 s (both of those: 324 k-points, spin-polarised, light settings) on 4 vCPUs (AMD EPYC), summing to 37 s.", "r²SCAN relaxation, 2 runs (8 atoms): 10 s (972 k-points, 4 steps) and 21 s (450 k-points, 5 steps) on 16 vCPUs.", "r²SCAN single point with band energies (8 atoms, 576 k-points, bands at 230 k-points): 8 s on 16 vCPUs (AMD EPYC).", "r²SCAN single point with density of states (8 atoms, 225 k-points, 1,800-point k-mesh for the density of states): 15 s on 4 vCPUs (AMD EPYC).", "r²SCAN+SOC single point with density of states (8 atoms, 225 k-points, 1,800-point k-mesh for the density of states): 15 s on 16 vCPUs (AMD EPYC).", "Together these used 19 vCPU-minutes."]}}